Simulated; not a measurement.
{"formula": "Cu10Te4S13", "space_group": "Cm", "property": "point defect", "of": {"defect": "Nb on Te's site", "site": ["Te", "2a", 0.6991, 0, 0.4696]}, "method": {"name": "HSE06 supercell at one k-point, with the atoms held where r²SCAN left them after a search in PBEsol, and corrected for its size", "program": "VASP 6.6.1, with our DFT code for the band gap and the permittivities, and pydefect 0.10.1 for the correction"}, "notes": ["Only the nearest neighbours are listed, so longer bonds may be left out.", "A shallow level's depth isn't the hybrid's own, since the model takes its mass and permittivity from the study in r²SCAN.", "The remaining notes are on the crystal's structure and ground state.", "r²SCAN puts Cu's and Ag's filled d levels too high, so such a compound's gap is typically 0.6 to 1.1 eV too narrow, and can close."], "caution": "Some of these results are doubtful; see the notes after them.", "structure": {"cell": {"a": 10.142, "b": 14.619, "c": 8.914, "beta": 124.49}, "sites": [["Cu", "2a", 0, 0, 0], ["Cu", "2a", 0.4311, 0, 0.9897], ["Cu", "4b", 0.0952, 0.3742, 0.7456], ["Cu", "4b", 0.2147, 0.2545, 0.4976], ["Cu", "4b", 0.3305, 0.1098, 0.2265], ["Cu", "4b", 0.3356, 0.3747, 0.2451], ["Te", "2a", 0.2112, 0, 0.5283], ["Te", "2a", 0.6991, 0, 0.4696], ["Te", "4b", 0.4698, 0.2646, 0.9831], ["S", "2a", 0.2286, 0, 0.02], ["S", "2a", 0.7419, 0, 0.7711], ["S", "2a", 0.9631, 0, 0.2229], ["S", "4b", 0.0781, 0.3867, 0.9921], ["S", "4b", 0.1995, 0.2363, 0.7438], ["S", "4b", 0.3419, 0.1263, 0.4807], ["S", "4b", 0.3693, 0.3747, 0.5203], ["S", "4b", 0.453, 0.2401, 0.2453]], "relaxed_in": "r²SCAN", "starting_structure": "a calculated one from the Open Quantum Materials Database"}, "values": {"host_band_gap_eV": 1.25, "stable_charges": [1, 0], "further_charges_may_be_stable": true, "transition_levels": [{"charges": "+1/0", "above_valence_band_eV": 1.18, "below_conduction_band_eV": 0.07, "kind": "shallow donor"}]}, "ground_state": {"method": "r²SCAN", "program": "our DFT code", "energy_above_hull_meV_per_atom": 19, "magnetic_order": "none"}, "notes_on_the_results": {"notes": ["Charges from +1 to −1 were calculated, in a supercell of 54 atoms whose images lie 10.1 Å apart. There, at one mean-value k-point, away from Γ, VASP relaxed 15 defect structures with PBEsol, and then, with r²SCAN, the best at each charge that the defect held. A relaxation stops, often at its first step in the second functional, once it is predicted to gain under 4 meV more in the first or 8 meV in the second, and that gain is counted. One that runs out of steps may have up to 50 meV left. The size correction (after Kumagai and Oba) uses a static permittivity of 12.5 to 13.7 by axis. Of three sites it is on the one that is lowest at a charge of +1, by 0.27 and 0.41 eV in PBEsol. Its other charges were started only there, and on another site its levels may differ.", "VASP then ran HSE06 on three of the defect's structures and on the perfect cell, with the atoms held. Those are the states that were stable in r²SCAN or might become so, with any other spin that lay lowest in PBEsol but that neither of the two could hold, and the hybrid hasn't tested any other charge. The valence-band top is the perfect cell's highest level, moved by r²SCAN's step from its k-point to the true top, and the gap of 1.2 eV is HSE06's by our DFT code. These values leave out spin–orbit coupling, which narrows the ground state's gap by 0.02 eV.", "As the Fermi level rises through the gap, the defect's charge goes from +1 to 0. (+1/0) is shallow: no deeper state of its electron was found, and a hydrogen-like model with a calculated band mass of 0.94 free-electron masses binds it by roughly 0.073 eV. No negative state was found to be stable in the gap (though the crossing (+1/−1) lies only 0.05 eV inside the conduction band).", "Counting from the valence-band top, the study from r²SCAN's energies, in the same gap, has (+1/0) at 1.11 eV.", "At a charge of +1, it has 3 S at 2.26 to 2.33 Å, where Te had 3 S at 2.38 to 2.47 Å, and lies 0.5 Å off the site, and one S atom has moved 0.8 Å towards the defect's site.", "At a charge of +1, HSE06 leaves a force of 0.8 eV/Å, net of any in the perfect cell, on an atom, so that state might gain up to some tenths of an eV by relaxing.", "Where Nb has a partly filled d or f shell, its levels are less sure, since its structures and spins come from semilocal functionals, and a hybrid too can misplace such a shell. At a charge of −1 the extra electrons spread widely from each of the search's usual starting structures that settled in PBEsol, whose conduction band lies too low. So four distorted starting structures were relaxed again at a k-point where that band lies 0.27 eV higher. The lowest structure that kept those electrons localised gave no such state back at the usual k-point, with its atoms held. A DX centre isn't ruled out."], "on_the_method": {"known_error": "Twenty donors' levels were 0.13 eV from measured ones on average, but the eight deeper than 0.1 eV were 0.3 off and the worst 1.2."}}, "run_times": {"this_property": ["Our DFT code, HSE06 single point with band energies (27 atoms, 3×3×3 k-mesh, bands at 5 k-points): 6.3 min on 32 vCPUs (AMD EPYC).", "Our DFT code, r²SCAN single point with band energies (27 atoms, 32 k-points, bands at 4 k-points): 13 s on 16 vCPUs (AMD EPYC).", "Our DFT code, r²SCAN DFPT Γ-point phonons, permittivity and Born charges with their ground state (27 atoms, 45 k-points, 135-point k-mesh for the density and further k-points of its own for the field's response): 14 min on 16 vCPUs (AMD EPYC).", "pydefect, finite-size charge corrections, 19 runs: 2 to 3 s each on 4 vCPUs (AMD EPYC), summing to 40 s.", "Its runs, timed or not, include those on the perfect crystal, and the semilocal search for the defect's structures."]}}